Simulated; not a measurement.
{"formula": "MnF2", "space_group": "P4_2/nmc", "property": "effective masses", "method": {"name": "r²SCAN+U without spin–orbit coupling or phonons, as the bare bands' conductivity masses, averaged over each edge's carriers at 300 K", "program": "The DFT code and BoltzTraP2 26.3.1"}, "notes": ["A carrier's mass is the harmonic mean over directions.", "The distance to the next band is the least at one k-point, among the states within 0.1 eV of the edge.", "The moments are held in their order, which a real crystal may have lost at 300 K. Another order, even of nearly the same energy, can halve or double a heavy mass.", "These masses can depend strongly on the U, and with the same U two codes differed by a quarter in one of our tests. Real carriers in such a crystal may hop as small polarons, which are left out.", "The remaining notes are on the crystal's structure and ground state.", "In our tests on five chlorides and bromides, the gap in r²SCAN with a U was up to 1.5 eV too narrow. We have tested no fluoride, whose gap may be several eV too narrow.", "r²SCAN+U can choose the wrong magnetic order, or give one to a crystal that really has none."], "caution": "Some of these results are doubtful; see the notes after them.", "structure": {"origin_choice": 2, "cell": {"a": 3.662, "c": 5.238}, "sites": [["Mn", "2a", 0.75, 0.25, 0.75], ["F", "4d", 0.25, 0.25, 0.0369]], "relaxed_in": "r²SCAN+U (U = 1.7 eV on Mn)", "starting_structure": "a calculated one from the Open Quantum Materials Database"}, "values": {"electron_mass_mₑ": 0.5, "electron_masses_by_direction_mₑ": {"in the ab plane": 0.49, "along c": 0.5}, "electron_density_of_states_mass_mₑ": 0.49, "effective_density_of_conduction_states_at_300_K_per_cm3": 8.7e+18, "distance_to_the_next_conduction_band_of_its_spin_eV": 1.59, "hole_mass_mₑ": 7.8, "hole_masses_by_direction_mₑ": {"in the ab plane": 8.4, "along c": 6.7}, "hole_density_of_states_mass_mₑ": 7.5, "effective_density_of_valence_states_at_300_K_per_cm3": 5.2e+20, "distance_to_the_next_valence_band_of_its_spin_eV": 0.16}, "ground_state": {"method": "r²SCAN+U", "program": "dft", "energy_above_hull_meV_per_atom": 25, "magnetic_order": "antiferromagnetic"}, "notes_on_the_results": {"notes": ["The magnetic cell is twice as large as the crystal's primitive cell. That folds the bands, so the next band can be the same one, brought from another wavevector.", "The remaining notes are on the crystal's structure and ground state.", "The crystal lies 25 meV per atom above another structure of this formula, a measured one (COD 9007535) in space group P4_2/mnm."], "on_the_method": {"known_error": "We have no test on magnets or on bands as narrow as its holes', whose masses depend strongly on the functional and the U, and whose real carriers often hop as small polarons."}}, "run_times": {"this_property": ["r²SCAN+U single point with band energies, 5 runs (12 atoms, 256 k-points, spin-polarised): from 8 s (bands at 66 k-points) to 26 s (bands at 320 k-points) on 16 vCPUs, summing to 68 s.", "BoltzTraP2, band interpolation and Boltzmann transport (12 atoms, 10 bands, 201 irreducible k-points): 8 s on 4 vCPUs (AMD EPYC).", "Together these used 19 vCPU-minutes."]}}